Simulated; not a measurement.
{"formula": "TiMn2Co5", "space_group": "I4/mmm", "property": "optical response and colour of a metal", "method": {"name": "r²SCAN", "program": "dft", "known_error": "In our tests on 21 metals, its reflectance near 633 nm missed the measured one by 4 percentage points in the median, but by 19 to 28 in copper, TiN and AuAl₂, and in an earlier test by 38 in VN."}, "notes": ["The spectrum is that of independent particles, without local fields or spin–orbit coupling. The free electrons' damping isn't calculated, but taken as 0.1 eV. The transitions between bands are smeared by 0.1 eV, and their lifetimes, which would smooth peaks and dips, are left out.", "A reflectance is a flat surface's at normal incidence, and the colour is that of its mirror reflection in daylight. They and ε are means over polarisations. The film is free-standing and has that mean ε, and the sunlight is AM1.5G. The sphere is far smaller than the wavelength, and a value for a range is a mean over photon energy. The dip is the lowest clear local minimum from 390 to 750 nm, and its place is only rough.", "These are the figures of the magnetic order that is given, and can change much with that order. The plasma energy and colour can be far off if the moments are false.", "The lowest plasmon is taken as the first energy at which ε₁ rises through zero with an ε₂ under 2, or under 5 if that zero is sharp. The strongest peak of energy loss can lie far higher. Over 8 eV ε₁ often grazes zero, so the plasmon can be many eV wide, and another zero could have counted. Its energy hasn't been tested against measurement.", "The remaining notes are on the crystal's structure and ground state.", "r²SCAN puts the magnetic metals Cr, Fe and Co too low in energy beside many of their compounds, so one that has been made can seem unstable, most of all where that element is among its competing phases.", "r²SCAN can give a metal moments that are too large, or that the real one lacks, and can choose the wrong order."], "structure": {"cell": {"a": 4.075, "c": 11.55}, "sites": [["Ti", "2a", 0, 0, 0], ["Mn", "4e", 0, 0, 0.2528], ["Co", "2b", 0, 0, 0.5], ["Co", "8g", 0, 0.5, 0.1223]], "relaxed_in": "r²SCAN", "starting_structure": "a calculated one from the Alexandria database"}, "values": {"unscreened_plasma_energy_of_free_electrons_eV": 3.3, "least_unscreened_plasma_energy_over_polarisations_eV": 2.09, "polarisation_of_plasmon_and_onset": "across c", "lowest_plasmon_eV": 15.34, "interband_onset_eV": null, "reflectance_percent": {"450 nm": 56, "550 nm": 52, "633 nm": 55, "650 nm": 57}, "permittivity_at_633_nm": {"ε1": 0.4, "ε2": 22}, "dip_in_reflectance": {"wavelength_nm": 520, "reflectance_percent": 51}, "interband_ε2": {"0.5 eV": 53, "0.75 eV": 33, "1 eV": 38, "1.25 eV": 36, "1.5 eV": 36, "2 eV": 21, "3 eV": 21, "5 eV": 7.6}, "colour_CIELAB": {"L*": 78, "a*": 3, "b*": -3, "C*": 5}, "sunlight_absorbed_by_an_opaque_piece_percent": 42, "daylight_through_a_10_nm_film_percent": 20, "width_of_hyperbolic_range_eV": 0.0, "absorption_of_a_small_sphere_in_water_um2_per_um3": {"400 to 700 nm": 11, "700 to 1350 nm": 3.7}, "mean_interband_ε2_from_800_to_2500_nm": 37}, "ground_state": {"method": "r²SCAN", "program": "dft", "energy_above_hull_meV_per_atom": 42, "magnetic_order": "ferrimagnetic"}, "notes_on_the_results": {"notes": ["The free electrons' plasma energy is 3.30 eV (3.8 across c and 2.1 along c). The plasmon is given for light polarised across c, where the crystal conducts best. That polarisation's ε₁ first rises through zero at 0.69 eV, but with an ε₂ of 34 that is too damped to count as a plasmon. The lowest zero that is sharp, or has little loss, is the plasmon at 15.34 eV.", "For light polarised across c, the ε₂ of the transitions between bands is already over 1 at 0.3 eV, the lowest energy that is looked at, so no onset is given. A clear window, in which it stays under 1 just above the plasmon, is looked for only where the plasmon lies under 5 eV.", "At 633 nm, by axis, ε is −0.55 + 21i across c and 2.3 + 25i along c.", "The absorption of a small sphere of it in water has no strong, clear peak between 0.5 and 5 eV, but rises to 64 μm² per μm³ by 5 eV. The sphere's plasmon needs ε₁ near −3.5 and a small ε₂.", "From 2.83 eV to 3.20 eV, ε₁ is negative for one polarisation and positive for another, and that is the widest of several such stretches. But to count as hyperbolic it has to be larger in size than ε₂ in both, and no such range is 0.05 eV wide. Within that stretch it comes nearest at 3.08 eV, where ε is −3.0 + 20i across c and 1.9 + 21i along c."]}, "run_times": {"this_property": ["r²SCAN single point with independent-particle optics (8 atoms, 864 k-points, 145 bands, k·p interpolation between the k-points, spin-polarised): 7.3 min on 4 vCPUs (Intel Xeon)."]}}